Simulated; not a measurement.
{"formula": "BaZn2Ti2O7", "space_group": "Imm2", "property": "dielectric response", "method": {"name": "r²SCAN perturbation theory, at 0 K", "program": "dft", "known_error": "In our tests against measurements, in r²SCAN, electronic permittivities under 5, in transition metals' compounds, were typically 10% off (4 crystals), and static ones from 20 to 40 were 16% off (20, mostly measured at room temperature)."}, "notes": ["The indices and the reflectance, at normal incidence, hold well below the gap and above the vibrations, and the polarisability is by Clausius and Mossotti's relation. A single permittivity is a mean over directions, and the single index and the reflectance follow from the mean electronic permittivity. The principal indices are listed lowest first, and the birefringence is their spread.", "Tensors have x along a and y in the plane of a and b, and a Born tensor is that of the atom at its site's listed position, with a row for each direction of the field. An element's sites are numbered in the structure's order.", "The listed frequencies are harmonic, at Γ and transverse, with each degenerate set given once. Stability away from Γ wasn't calculated.", "The static permittivity is for a cell that keeps its shape, so it leaves out any part from a piezoelectric strain.", "The remaining notes are on the crystal's structure and ground state.", "The gap in r²SCAN is typically 20 to 30% too narrow, by our tests."], "caution": "Some of these results are doubtful; see the notes after them.", "structure": {"cell": {"a": 3.765, "b": 16.279, "c": 4.946}, "sites": [["Ba", "2a", 0, 0, 0], ["Zn", "4d", 0, 0.2658, 0.4761], ["Ti", "4d", 0, 0.3856, 0.9916], ["O", "2b", 0, 0.5, 0.8976], ["O", "4d", 0, 0.1189, 0.4083], ["O", "4d", 0, 0.2683, 0.8793], ["O", "4d", 0, 0.3842, 0.352]], "relaxed_in": "r²SCAN", "starting_structure": "a calculated one from the Alexandria database"}, "values": {"static_permittivity": 22.4, "electronic_permittivity": 4.59, "ionic_permittivity": 17.8, "refractive_index": 2.14, "principal_refractive_indices": [2.039, 2.134, 2.246], "birefringence": 0.207, "reflectance_below_the_gap": 0.132, "electronic_polarisability_Å3_per_formula_unit": 19.7, "static_permittivity_tensor": [[31.8, 0, 0], [0, 23.9, 0], [0, 0, 11.4]], "electronic_permittivity_tensor": [[5.04, 0, 0], [0, 4.56, 0], [0, 0, 4.16]], "born_charges_e": [{"site": "Ba", "mean": 2.72, "tensor": [[2.6, 0, 0], [0, 2.55, 0], [0, 0, 3.02]]}, {"site": "Zn", "mean": 2.31, "tensor": [[2.28, 0, 0], [0, 2.46, 0.24], [0, -0.33, 2.2]]}, {"site": "Ti", "mean": 5.08, "tensor": [[6.51, 0, 0], [0, 5.1, -0.37], [0, 0.21, 3.63]]}, {"site": "O1", "mean": -2.79, "tensor": [[-1.92, 0, 0], [0, -4.75, 0], [0, 0, -1.71]]}, {"site": "O2", "mean": -2.89, "tensor": [[-5.44, 0, 0], [0, -1.91, -0.17], [0, -0.07, -1.33]]}, {"site": "O3", "mean": -2.33, "tensor": [[-2.32, 0, 0], [0, -2.68, -0.52], [0, -0.55, -2.0]]}, {"site": "O4", "mean": -2.14, "tensor": [[-1.37, 0, 0], [0, -1.87, 0.27], [0, 0.02, -3.17]]}], "infrared_active_frequencies_cm-1": [101, 107, 127, 128, 148, 158, 162, 167, 203, 232, 274, 285, 304, 325, 330, 354, 375, 395, 413, 431, 464, 469, 515, 544, 577, 663, 719, 739], "permittivity_that_each_adds": [0.07, 0.83, 0.37, 0.2, 0.03, 0.62, 1.05, 3.67, 0.0, 0.12, 6.39, 0.0, 0.05, 1.18, 0.05, 0.08, 0.16, 0.61, 0.12, 0.74, 0.26, 0.03, 0.34, 0.31, 0.09, 0.08, 0.29, 0.05], "other_optical_frequencies_cm-1": [126, 161, 304, 410, 554], "highest_polar_longitudinal_frequency_cm-1": 814}, "ground_state": {"method": "r²SCAN", "program": "dft", "energy_above_hull_meV_per_atom": 59, "magnetic_order": "none"}, "notes_on_the_results": {"notes": ["The k-mesh may be coarse for the vibrations. It wasn't refined further, since a small error in their forces would change the static permittivity by under 4%.", "Of the 17.8 that the ions add to the mean permittivity, 6.39 comes from the vibration at 274 cm⁻¹ (kinetic energy 77% O and 15% Ti) and 3.67 from that at 167 cm⁻¹ (50% Zn and 46% O). The lowest vibration that adds 0.1 or more is at 107 cm⁻¹ (46% Zn and 46% Ba), and adds 0.83. The polar vibrations' mean frequency, weighted by what each adds and taken over inverse squares, is 205 cm⁻¹.", "The lowest optical vibration's kinetic energy is 50% Zn and 42% Ba, and the highest one's 89% O and 10% Ti."]}, "run_times": {"this_property": ["r²SCAN DFPT Γ-point phonons, permittivity and Born charges with their ground state (12 atoms, 64 k-points, further k-points of its own for the field's response): 17 s on 16 vCPUs (AMD EPYC)."]}}